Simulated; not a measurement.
{"formula": "Cu2MgAlTe4", "space_group": "I-42m", "property": "Bader charges", "method": {"name": "r²SCAN+rVV10, with Bader's analysis of the density", "program": "our DFT code", "known_error": "In our tests on over 100 crystals, our DFT code's and VASP's mean charges of an element differed by 0.01 e in the median, and by about 0.3 e at most, in perchlorates, where our DFT code's match a calculation with all the electrons."}, "notes": ["A Bader charge is not an oxidation state: in a salt it's usually smaller, and in an alloy it also counts how the atoms share the space.", "Our own script averages the atoms' charges, and gives any maximum of the density on a bond between two like atoms of a non-metal or metalloid to those atoms.", "Electrons between the atoms, as in an electride, count as an atom's unless the density has a maximum there.", "The values leave out spin–orbit coupling."], "structure": {"cell": {"a": 6.069, "c": 12.146}, "sites": [["Cu", "4d", 0, 0.5, 0.25], ["Mg", "2a", 0, 0, 0], ["Al", "2b", 0, 0, 0.5], ["Te", "8i", 0.2399, 0.2399, 0.3658]], "relaxed_in": "r²SCAN+rVV10", "starting_structure": "a calculated one from the Alexandria database"}, "values": {"mean_charges_e": {"Cu": 0.25, "Mg": 1.59, "Al": 1.96, "Te": -1.01}, "mean_basin_volumes_Å3": {"Cu": 16.9, "Mg": 7.5, "Al": 8.7, "Te": 43.4}}, "ground_state": {"method": "r²SCAN+rVV10", "program": "our DFT code", "energy_above_hull_meV_per_atom": 46, "magnetic_order": "none"}, "run_times": {"this_property": ["Our DFT code, r²SCAN+rVV10 single point with Bader charges (8 atoms, 392 k-points): 40 s on 4 vCPUs (Intel Xeon)."]}}